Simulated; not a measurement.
{"subject": "Segregation of Ge to the coincidence interface of Ru(0001) with bcc Ta(110)", "series": ["Guests at the coincidence interface of Ru(0001) with bcc Ta(110), in which the guest changes", "Ge at the interfaces of Ru (hcp), in which the other material or the faces that meet changes"], "method": "Plane-wave PAW r²SCAN, at a cutoff of 450 eV, with no spin–orbit coupling, zero-point energy or entropy. The periodic cell has 124 sites and one guest for every 0.76 nm² of the interface, 8.1 Å from its images. Its size is fixed, and its second interface, whose atoms are held, is 15.1 Å away across the Ru. The learned potential PET-MAD proposed forms at the interface from 27 starts. r²SCAN relaxed 7 of those forms, mostly the likeliest to be lowest. The perfect crystal, in a cell of 96 sites, was searched likewise. The starts had the guest both on sites and in holes, and an atom that it replaces goes to the perfect crystal. A guest beside a vacancy wasn't tried, and a large one may lie lower there. Nor was it tried on the sites of the Ta or inside that, where it may lie lower. Relaxations ran to 0.015 eV/Å, looser than the program's default, on 5 k-points with a Gaussian smearing of 0.25 eV. Each energy is a single point on 31 k-points, at a smearing of 0.15 eV, with a search for lower electronic states, extrapolated to no smearing. In those the program solves a few k-points and interpolates to the rest, which isn't its default, and the search's trials take a coarser mesh. The other cells' meshes are about as dense. The other methods are such single points on r²SCAN's lowest structures, scaled to their own volume of Ru: PBEsol (360 eV, lengths × 0.9954) and RPBE (360 eV, lengths × 1.0116). Neighbours are an element's atoms up to 1.25 times as far as its nearest. A segregation energy is a form's energy less that of the guest's lowest form in the perfect crystal, so a negative one means that the interface binds it. Whether the guest would dissolve or precipitate isn't tested.", "known_errors": "In our tests on 6 cases at interfaces, twice the area moved the lowest segregation energy by 0.04 eV on average (8% of the mean size, and at most 0.11 eV), and the change in the work of separation by 0.07 eV on average (8% of the mean size, and at most 0.18 eV). Harder searches on other potentials found a form over 0.05 eV lower, in the bulk or at the interface, in none of 20 random cases, and on the faces in 4 of 20. None of those tests had a compound wire or SiO2. ", "lab_check": "Too few measurements could be compared to pass or fail our segregation energies at interfaces. Against the only one, a loosely measured enthalpy at Al's interface with Al₂O₃, r²SCAN bound the guest too weakly, by 57% of the measured size.", "clean_interface": {"method": "r²SCAN", "surface_cells_of_wire_and_partner": [6, 5], "angle_between_their_shortest_lattice_vectors_deg": 19.5, "wire_strain_percent": 0, "partner_principal_strains_percent": [0.2, -1.8], "wire_thickness_A": 15.1, "partner_thickness_A": 9.4, "wire_atoms_in_a_full_layer": 12, "wire_atoms_added_at_the_interface": 0, "wires_outer_layers": [{"atoms": 12, "spacing_from_the_partners_first_layer_A": 2.3}], "pairs_across_the_interface": {"Ru-Ta": {"shortest_A": 2.49, "within_3.79_A": {"pairs_per_nm2": 57.9, "mean_A": 3.06}}}, "work_of_separation_J_m2": 5.22, "work_of_parting_one_layer_within_the_wire_J_m2": 4.83, "found_by": "learned potentials' searches over translations and the number of the wire's atoms, with the lowest forms relaxed in r²SCAN. The orientation and termination were chosen, and the interface was kept sharp."}, "in_the_perfect_crystal": [{"form": "in place of Ru", "r²SCAN": {"site_without_the_guest": {"neighbours": "12 Ru at a mean 2.67 Å", "Voronoi_volume_A3": 13.5}, "guest_to_neighbours_A": {"Ru": [2.66, 2.66, 2.66, 2.66, 2.66, 2.66, 2.73, 2.73, 2.73, 2.73, 2.73, 2.73]}, "guest_Voronoi_volume_A3": 13.9, "largest_move_of_the_host_A": 0.03, "guest_Bader_charge_e": 0.19}}], "at_the_interface": [{"form": "in place of Ru, 1.2 Å from the plane", "such_places_per_nm2": 2.63, "r²SCAN": {"site_without_the_guest": {"neighbours": "9 Ru at a mean 2.69 Å and 3 Ta at a mean 2.88 Å", "Voronoi_volume_A3": 14.2}, "guest_to_neighbours_A": {"Ru": [2.53, 2.58, 2.59, 2.66, 2.66, 2.7, 2.85, 2.87, 2.92], "Ta": [2.69, 2.98, 3.03]}, "guest_Voronoi_volume_A3": 14.4, "largest_move_of_the_host_A": 0.15, "guest_Bader_charge_e": -0.12, "segregation_energy_eV": -0.55}}, {"form": "in place of Ru, 1.1 Å from the plane", "such_places_per_nm2": 2.63, "r²SCAN": {"site_without_the_guest": {"neighbours": "9 Ru at a mean 2.69 Å and 3 Ta at a mean 2.88 Å", "Voronoi_volume_A3": 14.4}, "guest_to_neighbours_A": {"Ru": [2.6, 2.62, 2.63, 2.68, 2.71, 2.71, 2.75, 2.86, 2.87], "Ta": [2.77, 2.83, 3.06]}, "guest_Voronoi_volume_A3": 14.6, "largest_move_of_the_host_A": 0.13, "guest_Bader_charge_e": -0.14, "segregation_energy_eV": -0.49}}, {"form": "in place of Ru, 1.1 Å from the plane (the roomiest site)", "such_places_per_nm2": 2.63, "r²SCAN": {"site_without_the_guest": {"neighbours": "1 Ta at a mean 2.49 Å and 9 Ru at a mean 2.70 Å", "Voronoi_volume_A3": 14.6}, "guest_to_neighbours_A": {"Ru": [2.5, 2.5, 2.62, 2.65, 2.66, 2.73, 2.75, 2.81, 2.84], "Ta": [2.59]}, "guest_Voronoi_volume_A3": 14.5, "largest_move_of_the_host_A": 0.13, "guest_Bader_charge_e": -0.05, "segregation_energy_eV": -0.47}}, {"form": "in place of Ru, 1.2 Å from the plane", "such_places_per_nm2": 2.63, "r²SCAN": {"site_without_the_guest": {"neighbours": "1 Ta at a mean 2.49 Å and 9 Ru at a mean 2.69 Å", "Voronoi_volume_A3": 14.5}, "guest_to_neighbours_A": {"Ru": [2.47, 2.57, 2.59, 2.61, 2.66, 2.67, 2.74, 2.85, 2.85], "Ta": [2.59]}, "guest_Voronoi_volume_A3": 14.4, "largest_move_of_the_host_A": 0.14, "guest_Bader_charge_e": -0.04, "segregation_energy_eV": -0.45}}, {"form": "in place of Ru, 1.2 Å from the plane", "such_places_per_nm2": 2.63, "r²SCAN": {"site_without_the_guest": {"neighbours": "3 Ta at a mean 2.90 Å and 9 Ru at a mean 2.69 Å", "Voronoi_volume_A3": 14.2}, "guest_to_neighbours_A": {"Ru": [2.52, 2.57, 2.6, 2.63, 2.67, 2.7, 2.86, 2.87, 2.89], "Ta": [2.68, 2.98, 3.09]}, "guest_Voronoi_volume_A3": 14.4, "largest_move_of_the_host_A": 0.19, "guest_Bader_charge_e": -0.12, "segregation_energy_eV": -0.44}}, {"form": "in place of Ru, 1.1 Å from the plane", "such_places_per_nm2": 2.63, "r²SCAN": {"site_without_the_guest": {"neighbours": "9 Ru at a mean 2.68 Å and 3 Ta at a mean 2.88 Å", "Voronoi_volume_A3": 14.3}, "guest_to_neighbours_A": {"Ru": [2.59, 2.6, 2.63, 2.65, 2.69, 2.7, 2.73, 2.87, 2.87], "Ta": [2.75, 2.83, 3.11]}, "guest_Voronoi_volume_A3": 14.6, "largest_move_of_the_host_A": 0.13, "guest_Bader_charge_e": -0.12, "segregation_energy_eV": -0.43}}, {"form": "in place of Ru, 3.3 Å from the plane (the tightest site)", "such_places_per_nm2": 2.63, "r²SCAN": {"site_without_the_guest": {"neighbours": "12 Ru at a mean 2.67 Å", "Voronoi_volume_A3": 13.4}, "guest_to_neighbours_A": {"Ru": [2.63, 2.64, 2.64, 2.65, 2.67, 2.68, 2.71, 2.71, 2.71, 2.77, 2.78, 2.81]}, "guest_Voronoi_volume_A3": 13.9, "largest_move_of_the_host_A": 0.2, "guest_Bader_charge_e": 0.17, "segregation_energy_eV": -0.06}}], "lowest_form": {"segregation_energy_eV": {"r²SCAN": -0.55, "PBEsol": -0.54, "RPBE": -0.47}, "agreement": "The methods agree on the sign. In r²SCAN, PBEsol and RPBE the interface binds the guest. They span 0.08 eV, or 15% of the largest."}, "cohesion": {"method": "The cell is parted between its two materials by 13 Å of vacuum, with a dipole correction, and relaxed. The change in the work of separation is the guest's energy on the faces less that in its lowest form at the interface (Rice and Wang's measure), so a positive one strengthens it and a negative one embrittles it. This is ideal brittle parting, with no plasticity, and it matters only as far as the guest gathers there. r²SCAN relaxed 3 of the potential's forms on the faces. The two materials stay joined at the cell's second interface.", "lab_check": "This sort missed its lab check, of the sign of a guest's effect on adhesion. With the guest in the lowest form that counted on either face, r²SCAN (in some cases r²SCAN+rVV10) had the right sign in 12 of 13 cases where it lowers a measured adhesion, and in 6 of 11 where it raises one (3 of 11 before we found values on oxides' faces unsound, and stopped counting them). With the guest kept on the wire's face those were 9 of 13 and 9 of 11. Most of the measurements are loose, and a bare face can be far more reactive than a real one.", "doubts": ["Some of these results are doubtful; see the notes after them."], "with_the_guest_on_the_face_of_the_wire": {"form": "in place of Ru, in the outermost plane of the face of Ru", "r²SCAN": {"site_without_the_guest": {"neighbours": "9 Ru at a mean 2.66 Å"}, "guest_to_neighbours_A": {"Ru": [2.71, 2.72, 2.72, 2.72, 2.73, 2.74, 2.74, 2.77, 2.77]}, "largest_move_of_the_host_A": 0.06, "guest_Bader_charge_e": 0.01, "change_in_work_function_eV": -0.05, "segregation_energy_eV": -1.7}, "change_in_work_of_separation_eV_per_guest": {"r²SCAN": -1.15, "PBEsol": -1.18, "RPBE": -1.1}}, "with_the_guest_on_the_face_of_the_other_material": {"form": "added, 1.7 Å beyond the outermost plane of the face of Ta", "r²SCAN": {"guest_to_neighbours_A": {"Ta": [2.53, 2.53, 2.82, 2.83]}, "largest_move_of_the_host_A": 0.2, "guest_Bader_charge_e": -0.81, "change_in_work_function_eV": -0.03}}, "notes_on_the_results": {"doubts": ["The clean Ru parts more easily within itself, so this isn't where the joint would break, and its own atoms may also gain by staying on the other face."]}}, "structure": {"about": "The lowest form at the interface, relaxed in r²SCAN, in Å, from the guest outwards. The interface is normal to z.", "cell": [[-4.056, 7.026, 0.0], [-6.76, -7.026, 0.0], [-0.544, -0.341, 24.447]], "atoms": "Ge 0.00 0.00 0.00; Ru 1.25 2.19 0.04; Ru 1.29 0.65 -2.13; Ru -2.58 -0.18 0.13; Ru -1.44 0.69 -2.13; Ru 1.20 -2.38 0.11; Ta -0.50 -1.20 2.36; Ru -0.11 -1.67 -2.12; Ru 2.85 -0.17 0.11; Ru -1.54 2.42 0.06; Ru -1.43 -2.55 0.06; Ta -0.95 1.59 2.34; Ta 1.88 0.29 2.36; Ru -0.11 2.99 -2.09; Ru 2.61 -1.67 -2.07; Ru -2.79 -1.68 -2.07; Ta 1.47 3.10 2.37; Ru -0.09 -0.12 -4.20; Ta -3.52 0.31 2.37; Ta 2.55 -2.56 2.36; Ru 2.58 3.01 -2.10; Ta -2.88 -2.55 2.34; Ru -0.07 4.51 0.05; Ru 3.98 0.68 -2.10; Ru 3.92 2.34 0.01; Ta 0.13 -3.91 2.36; Ru -4.09 0.65 -2.11; Ru 1.23 -4.00 -2.10; Ru -1.45 -4.03 -2.11; Ta 0.50 0.98 4.71; Ru -0.11 -4.86 0.04; Ru 1.25 2.22 -4.21; Ru 2.63 -0.13 -4.21; Ru -1.46 2.24 -4.21; Ru 1.25 -2.45 -4.20; Ru -2.79 -0.12 -4.21; Ru -1.46 -2.46 -4.21; Ta -1.93 -0.43 4.72; Ta 1.05 -1.85 4.71; Ru 2.55 4.59 0.08; Ta -2.46 2.37 4.72; Ta 3.47 -0.43 4.72; Ta -1.39 -3.23 4.72; Ru 1.26 5.37 -2.10; Ta 2.95 2.36 4.71; Ta -0.04 3.80 4.71; Ru 3.95 2.23 -4.21; Ru -0.10 4.56 -4.18; Ta -2.30 -5.42 2.34; Ta 0.88 5.85 2.34; Ru -0.10 -4.81 -4.21; Ru 1.25 0.66 -6.35; Ru -1.46 0.66 -6.35; Ru -0.11 -1.68 -6.34; Ta -4.35 -1.84 4.71; Ru 2.61 4.58 -4.19; Ru 5.32 -0.11 -4.20; Ru -0.10 3.00 -6.34; Ru 2.60 -1.68 -6.34; Ru 1.35 6.97 0.03; Ru -2.81 -1.68 -6.34; Ta -0.43 -1.11 7.05; Ta -0.97 1.70 7.05; Ta 2.01 0.27 7.05; Ru 2.60 3.00 -6.34; Ru 3.96 0.66 -6.35; Ru 1.25 -4.02 -6.35; Ru -4.16 0.66 -6.35; Ru -1.46 -4.02 -6.35; Ta -0.86 -6.05 4.71; Ta -3.39 0.27 7.05; Ta 1.48 3.10 7.05; Ta 2.57 -2.53 7.03; Ta -2.84 -2.53 7.04; Ta 0.12 -3.93 7.05; Ru 1.24 5.34 -6.34; Ru -0.10 -0.13 -8.48; Ru 1.25 2.22 -8.49; Ru 2.59 -0.13 -8.49; Ru -1.45 2.21 -8.49; Ru 1.24 -2.47 -8.49; Ru -2.82 -0.12 -8.49; Ru -1.47 -2.46 -8.49; Ta -2.33 -5.33 7.05; Ta 0.92 5.92 7.05; Ta 0.51 0.95 9.41; Ru 3.95 2.21 -8.49; Ta -1.91 -0.38 9.43; Ru -0.12 4.56 -8.49; Ta 1.14 -1.79 9.42; Ru -0.11 -4.81 -8.49; Ru 2.59 4.56 -8.49; Ta -1.27 -3.25 9.38; Ru 5.30 -0.13 -8.49; Ta -2.51 2.46 9.41; Ta 3.50 -0.38 9.43; Ta 0.08 3.78 9.38; Ta 2.90 2.46 9.41; Ta -4.27 -1.79 9.42; Ru 1.23 0.66 -10.60; Ru -1.46 0.63 -10.60; Ru -0.13 -1.70 -10.61; Ru -0.11 3.00 -10.59; Ru 2.56 -1.68 -10.60; Ru -2.85 -1.68 -10.60; Ta -0.84 -6.08 9.41; Ru 2.61 2.98 -10.57; Ru 3.95 0.63 -10.59; Ru 1.26 -4.04 -10.58; Ru -4.18 0.67 -10.60; Ru -1.46 -4.02 -10.59; Ru -0.63 -0.54 11.69; Ru 2.00 -0.43 11.71; Ru 0.73 1.95 11.72; Ru 1.22 5.32 -10.60; Ru -1.92 1.79 11.74; Ru 0.63 -2.87 11.72; Ru -2.12 -2.77 11.68; Ru -3.41 -0.43 11.71; Ru 3.49 1.79 11.74; Ru -0.77 4.26 11.68; Ru 1.99 4.16 11.72; Ru 4.78 -0.54 11.69; Ru -0.63 -5.08 11.72"}, "run_times": ["relaxations with the learned potential PET-MAD, which propose the guest's sites, 3 runs (96 to 124 atoms): 62 to 141 s each on 16 vCPUs (AMD EPYC, Intel Xeon).", "r²SCAN relaxation, 12 runs (96 to 124 atoms): 79 to 1,696 s each on 8 vCPUs (AMD EPYC, Intel Xeon).", "r²SCAN single point, with a search for lower electronic states, in the DFT code, 2 runs (96 atoms): 659 to 893 s each on 8 vCPUs (AMD EPYC).", "PBEsol stresses of the perfect crystal, for its lattice, in the DFT code (2 atoms): 13 s on 16 vCPUs (AMD EPYC).", "PBEsol single point, with a search for lower electronic states, in the DFT code, 2 runs (96 atoms): 295 to 774 s each on 8 vCPUs (AMD EPYC, Intel Xeon).", "RPBE stresses of the perfect crystal, for its lattice, in the DFT code (2 atoms): 13 s on 16 vCPUs (AMD EPYC).", "RPBE single point, with a search for lower electronic states, in the DFT code, 2 runs (96 atoms): 255 to 1,174 s each on 8 vCPUs (AMD EPYC, Intel Xeon).", "r²SCAN single point, with a search for lower electronic states, in the DFT code, 8 runs (124 atoms): 771 to 5,084 s each on 16 vCPUs (AMD EPYC, Intel Xeon, Intel Xeon Platinum 8375C).", "PBEsol single point, with a search for lower electronic states, in the DFT code, 3 runs (124 atoms): 380 to 1,655 s each on 16 vCPUs (AMD EPYC, Intel Xeon).", "RPBE single point, with a search for lower electronic states, in the DFT code, 3 runs (124 atoms): 409 to 787 s each on 16 vCPUs (AMD EPYC, Intel Xeon).", "r²SCAN relaxation, in which at least one calculation stopped for want of memory, 5 runs: 517 to 923 s each on 8 vCPUs (AMD EPYC, Intel Xeon).", "r²SCAN relaxation (124 atoms): 16 s on one H200.", "r²SCAN relaxation, 3 runs (124 to 125 atoms): 20 to 26 s each on one H100.", "r²SCAN relaxation (125 atoms): 591 s on 16 vCPUs (Intel Xeon).", "r²SCAN single point, with a search for lower electronic states, in the DFT code (124 atoms): 65 s on one H200.", "r²SCAN single point, with a search for lower electronic states, in the DFT code, 2 runs (124 to 125 atoms): 76 to 97 s each on one H100.", "PBEsol single point, with a search for lower electronic states, in the DFT code, 2 runs (124 to 125 atoms): 34 to 35 s each on one H100.", "RPBE single point, with a search for lower electronic states, in the DFT code, 2 runs (124 to 125 atoms): 33 to 37 s each on one H100."]}